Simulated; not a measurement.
{"formula": "Zr2TiGa", "space_group": "P4/mmm", "property": "orbital make-up of the electronic states", "method": {"name": "r²SCAN, with Löwdin's projections of the states", "program": "our DFT code", "known_error": "In our tests on 61 crystals, our DFT code and VASP agreed within 0.05 eV on a centre and 1 point on a share nine times in ten, but another choice of orbitals often changes a share by 10 to 60% of itself, and typically moves a centre by 0.1 eV, or by 0.3 for an early metal's d and 0.7 for a metal's p."}, "notes": ["Our DFT code projects the states on free atoms' orbitals, made orthogonal by Löwdin's method, and our own script averages over energy, so counts and shares are approximate.", "A shell's centre is the mean energy of the middle 80% of its filled states, over all its element's atoms, and its marks are the means around their 10% and 90% points. Its count includes its share of the bonds, so a formally empty shell has one too.", "Energies are from the Fermi level, and states are counted down to −17 eV. A shell may have gaps between its marks, so its centre is a mean and needn't be a level. Weight in a distant band can pull a mark far out, and the centre too.", "Densities of states are of both spins, and are converged to about 5%, except beside narrow peaks and in dips. Those at the Fermi level are averaged over about 0.1 eV, so beside a steep edge they take in its tail.", "The rest of the states lies in shells that aren't named, such as most elements' outer s, or in no orbital, as between the atoms. Most metals' empty p shells aren't projected on, so their neighbours' counts and shares take in part of that weight."], "caution": "The crystal's structure or ground state is in some doubt; see the notes after the results.", "structure": {"cell": {"a": 4.5, "c": 3.863}, "sites": [["Zr", "2e", 0, 0.5, 0.5], ["Ti", "1a", 0, 0, 0], ["Ga", "1c", 0.5, 0.5, 0]], "relaxed_in": "r²SCAN", "starting_structure": "a calculated one from the Alexandria database"}, "values": {"filled_shells": {"Zr 4d": {"electrons_per_atom": 3.1, "centre_eV": -1.59, "lower_mark_eV": -4.0, "upper_mark_eV": -0.4}, "Ti 3d": {"electrons_per_atom": 2.8, "centre_eV": -1.28, "lower_mark_eV": -2.7, "upper_mark_eV": -0.4}, "Ga 4s": {"electrons_per_atom": 1.2, "centre_eV": -6.7, "lower_mark_eV": -7.5, "upper_mark_eV": -4.9}, "Ga 4p": {"electrons_per_atom": 2.6, "centre_eV": -2.23, "lower_mark_eV": -3.9, "upper_mark_eV": -0.8}}, "states_at_the_fermi_level_per_eV_per_atom": 0.43, "mean_states_per_eV_per_atom_in_ranges_from_the_fermi_level": {"−1.5 to 0 eV": 1.01, "−0.3 to 0 eV": 0.67, "0 to 0.3 eV": 0.51, "0 to 1.5 eV": 0.82}, "shares_at_the_fermi_level_percent": {"Zr 4d": 61, "Ti 3d": 17, "Ga 4p": 14, "Ga 4s": 1, "the rest": 8}, "states_at_the_fermi_level_per_eV_per_atom_of_its_element": {"Zr 4d": 0.52, "Ti 3d": 0.29, "Ga 4s": 0.009, "Ga 4p": 0.24}}, "ground_state": {"method": "r²SCAN", "program": "our DFT code", "energy_above_hull_meV_per_atom": 66, "magnetic_order": "antiferromagnetic"}, "notes_on_the_results": {"notes": ["Within 1.5 eV of the Fermi level the density of states, per eV and atom and averaged over about 0.1 eV, is highest (1.67) at −1.20 eV. It stays above half of that from −1.43 to −0.93 eV. Within 1.5 eV of the Fermi level it is lowest (0.40) at +0.05 eV.", "The remaining notes are on the crystal's structure and ground state.", "Only some starts reach its moments, and DFT often gives such a metal moments that the real one lacks, so this one's may not be real."]}, "run_times": {"this_property": ["Our DFT code, r²SCAN single point with density of states (8 atoms, 320 k-points, 2,025-point k-mesh for the density of states, spin-polarised): 17 s on 16 vCPUs (AMD EPYC)."]}}